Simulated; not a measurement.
{"formula": "C8H11BO4", "space_group": "P-1", "property": "refractive index and optical absorption", "method": {"name": "r²SCAN+rVV10 by independent particles, moved to HSE06's gap, without excitons, local fields, phonons or spin–orbit coupling", "program": "dft", "known_error": "In our tests on three crystals of molecules or rare-gas atoms the refractive index was 6 to 9% too high, partly because their relaxed cells are denser than the measured ones."}, "notes": ["Local fields, which are strong in a molecule or a molecular ion, would lower the index most along its bonds, and can halve the birefringence, though they hardly changed a carbonate's.", "The onsets rest on HSE06's gap, which is too narrow in such crystals, and leave out excitons, which lower a real edge and so take back much of that error, or reverse it. In our two tests, that gap lay 0.3 and 0.4 eV above the measured edge of absorption.", "Coordinates of k are in the reciprocal axes of the conventional cell.", "The remaining notes are on the crystal's structure and ground state.", "In a crystal of molecules, the gap in r²SCAN+rVV10 was typically 35 to 45% narrower than by G₀W₀ in our tests."], "values": {"refractive_index_at_long_wavelengths": 1.72, "electronic_permittivity": 2.95, "refractive_index_at_589_nm": 1.76, "refractive_index_at_589_nm_by_polarisation": {"at 36° from b": 1.5, "at 38° from c": 1.81, "at 35° from a": 1.93}, "birefringence_at_long_wavelengths": 0.374, "birefringence_at_589_nm": 0.428, "abbe_number": 23, "onset_of_direct_absorption_at_1_per_μm_eV": 4.52, "onset_above_band_gap_eV": 0.0, "onset_of_direct_absorption_at_10_per_μm_eV": 4.55, "direct_absorption_at_589_nm_per_μm": 0, "efficiency_of_an_ideal_solar_cell_0.5_μm_thick_by_direct_absorption_percent": 0.0}, "structure": {"cell": {"a": 6.865, "b": 7.718, "c": 7.879, "alpha": 95.98, "beta": 93.64, "gamma": 95.6}, "sites": [["C", "2i", 0.0113, 0.3324, 0.3313], ["C", "2i", 0.0618, 0.6266, 0.8271], ["C", "2i", 0.1181, 0.772, 0.5796], ["C", "2i", 0.1767, 0.9071, 0.3255], ["C", "2i", 0.2504, 0.6825, 0.8988], ["C", "2i", 0.3076, 0.8309, 0.6469], ["C", "2i", 0.3599, 0.2055, 0.9845], ["C", "2i", 0.3736, 0.7856, 0.8064], ["H", "2i", 0.0368, 0.4538, 0.1042], ["H", "2i", 0.0933, 0.9222, 0.207], ["H", "2i", 0.2261, 0.0361, 0.3928], ["H", "2i", 0.2097, 0.2967, 0.6089], ["H", "2i", 0.2091, 0.1446, 0.967], ["H", "2i", 0.3015, 0.8345, 0.2974], ["H", "2i", 0.2985, 0.6463, 0.0226], ["H", "2i", 0.3616, 0.3478, 0.9963], ["H", "2i", 0.4091, 0.9082, 0.5784], ["H", "2i", 0.4403, 0.16, 0.8761], ["H", "2i", 0.4657, 0.5492, 0.3539], ["B", "2i", 0.2255, 0.4032, 0.3975], ["O", "2i", 0.0464, 0.8102, 0.4238], ["O", "2i", 0.3089, 0.3605, 0.5502], ["O", "2i", 0.3335, 0.5075, 0.302], ["O", "2i", 0.4398, 0.1503, 0.1391]], "relaxed_in": "r²SCAN+rVV10", "starting_structure": "a measured one from the Crystallography Open Database"}, "ground_state": {"method": "r²SCAN+rVV10", "program": "dft", "energy_above_hull_meV_per_atom": 208, "magnetic_order": "none"}, "notes_on_the_results": {"notes": ["Every transition is moved up by 0.78 eV, which makes the least direct gap 4.52 eV, as in HSE06. That is also its band gap.", "The transition across r²SCAN+rVV10's least direct gap, at a point near k = (−0.06, 0.22, 0.37), is allowed: its Kane energy 2|p|²/m is 1.57 eV, as a mean over polarisations.", "Some polarisation reaches 1 per μm at 4.52 eV, and at 4.69 eV all of them do, a spread of 0.17 eV. The first polarisation lies at 37° from a and the last at 28° from c, 90° apart.", "Up to 12 eV, the mean ε₂, smoothed by 0.1 eV, has 5 peaks, of which the lowest in energy and the most prominent are 2.9 at 4.7 eV, 4.2 at 5.6 eV, 2.9 at 6.1 eV and 0.95 at 7.5 eV.", "The remaining notes are on the crystal's structure and ground state.", "Its volume ends 6% smaller than in the measured structure from which it began. The calculation leaves out thermal and zero-point expansion."]}, "run_times": {"this_property": ["HSE06 single point with band energies (48 atoms, 18 k-points, bands at 9 k-points): 41 s on 16 vCPUs (Intel Xeon).", "r²SCAN+rVV10 single point with independent-particle optics (48 atoms, 48 k-points, 177 bands, k·p interpolation between the k-points): 58 s on 16 vCPUs (Intel Xeon).", "r²SCAN+rVV10 single point with independent-particle optics (48 atoms, 48 k-points, 1 k-point for the optics, 70 empty bands): 11 s on 16 vCPUs (AMD EPYC).", "Together these used 29 vCPU-minutes."]}}